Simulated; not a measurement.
{"material": "amorphous SiO₂/largely crystalline HfO₂ with an oxide layer of 75% Mg and 25% V", "family": "dipole layers between amorphous silica and largely crystalline hafnia", "design": {"dopant": "V", "codopant": "Mg", "share": 75}, "added_cations_1e14_per_cm2": {"Mg": 5.44, "V": 1.81}, "method": "Learned potentials made this structure. NEP89 quenched the two films, and PET-MAD relaxed them, and then, with every mass set to 25 u, melted the middle of the stack at 5000 K, held it at 3200 K for 4.5 ps, cooled it to 1400 K in 9 ps and then to 100 K, and relaxed it. r²SCAN at 500 eV (PAW, Γ point, dipole correction) then relaxed it for up to 12 steps, towards 0.12 eV/Å. Atoms tagged 0 stayed where the potentials put them, and those tagged 2 moved as one body. The undoped stacks' and crystalline oxides' values were calculated beforehand in the DFT code, with the same PAW files. A threshold shift is the vacuum step of a blank, which is the same stack with a layer of HfO₂, less this stack's.", "check_against_measurements": "This method missed its check: for six elements, differences between mean shifts were 0.32 V off, where 0.25 was allowed and predicting no change gives 0.44. That supports a large change's direction, and not its size. The other quantities are unchecked. No measured shift was compared for V.", "limits": "There is no silicon channel, gate metal or fixed charge, and the layer was put at the interface by hand. The potentials have no explicit long-range electrostatics. PET-MAD's energies favour large dipoles more than r²SCAN's do, so it probably exaggerates differences between layers. The slab's free faces can set its gap. The melt's height is fixed by an assumed volume for each oxide, which the added thickness mostly repeats.", "note": "This is one small glass. Its step scatters from glass to glass by 0.6 to 1.2 V, depending on the layer, so only the mean of many is a prediction. A state's shares are as the DFT code divides it among the atoms, and another division would give other shares.", "zero_of_the_shifts": "The blank only adds HfO₂ to HfO₂, which should shift nothing, yet its vacuum step lies 0.26 ± 0.05 V from that of the stack with no layer, for an unknown cause. So the zero of these shifts is unsure by about that much, and those from the blank were mostly more negative than the measured ones.", "threshold_shift_of_all_cells_V": {"mean": -0.298, "standard_error": 0.081, "cells": 127, "mean_from_the_stack_with_no_layer": -0.029}, "r2SCAN": {"vacuum_step_hafnia_less_silica_eV": -1.69, "slab_gap_eV": 1.833, "highest_filled_state_shares": {"O": 0.95, "Si": 0.03, "Hf": 0.0, "V": 0.0, "Mg": 0.02}, "lowest_empty_state_shares": {"O": 0.23, "Si": 0.0, "Hf": 0.04, "V": 0.72, "Mg": 0.0}, "threshold_shift_V": 0.12, "largest_force_left_eV_per_angstrom": 0.086, "dopants": {"Mg": {"effective_coordination_number": 4.33, "oxygen_bond_angstrom": 2.014, "share_of_its_oxygens_on_Si": 0.33, "share_of_its_oxygens_on_Hf": 0.71}, "V": {"effective_coordination_number": 3.99, "oxygen_bond_angstrom": 1.744, "share_of_its_oxygens_on_Si": 0.11, "share_of_its_oxygens_on_Hf": 0.56}}, "Si_O_Si_bridges": 42, "oxygens_on_one_Si": 12, "O_O_bonds": 0}, "structure_from_the_learned_potentials": {"cell_angstrom": [10.5, 10.5, 29.0], "elements": "O Si Si O O Si Si O O Si O O O O O O Si Si O O O O O Si O O O O O Si O O Si Si Si O O O O O Si O Si O O Si O Si O O O O O O Si Si Si O Si O Si O O O O O Si Si Si O O O O O O O Hf O O Hf Hf O Hf O Hf O O Hf O O O Hf O O Hf O Hf O O Hf O O O O Hf O O O Hf Hf O O O Hf O Hf O Hf O O O Hf O Hf O Hf O O O Hf O O Hf O O Hf O Hf O O O Hf O O V O O O O O O Mg Mg V O Mg O O Mg O Mg O Mg", "tags": "0111011010010010000011001111000001011000110100110100011000110100110110001221211212112121121222211112112222122112222121112112211212111221221121221111111111111111111", "positions_angstrom": [[3.617, 1.126, 7.586], [1.63, 1.143, 10.936], [8.13, 0.555, 12.098], [8.467, 1.126, 10.582], [2.63, 7.328, 5.76], [6.994, 5.613, 11.722], [3.7, 2.652, 14.082], [6.095, 4.151, 5.997], [7.548, 6.776, 12.707], [1.507, 3.139, 6.382], [9.418, 0.23, 6.213], [2.032, 8.165, 10.316], [2.141, 4.634, 6.143], [0.182, 6.115, 6.205], [5.981, 2.831, 10.382], [10.441, 2.784, 6.05], [6.279, 2.517, 6.187], [1.749, 6.162, 6.536], [7.219, 9.412, 7.065], [8.988, 1.961, 8.136], [2.112, 10.29, 11.764], [9.332, 0.76, 13.088], [2.459, 2.173, 5.486], [8.832, 9.543, 7.166], [6.459, 4.271, 12.478], [4.4, 8.657, 11.121], [9.335, 7.541, 10.981], [2.868, 8.217, 13.138], [9.32, 8.074, 6.77], [2.61, 7.685, 8.855], [4.846, 8.746, 6.526], [6.202, 2.205, 7.786], [6.778, 5.261, 6.987], [8.548, 8.033, 12.297], [9.443, 6.507, 7.141], [0.457, 0.979, 9.832], [6.835, 1.512, 12.499], [1.699, 2.822, 7.977], [9.465, 6.393, 8.773], [7.808, 2.2, 5.735], [0.767, 9.81, 16.673], [5.79, 6.334, 10.908], [3.26, 8.761, 6.303], [0.273, 5.174, 10.808], [5.09, 1.649, 5.47], [9.194, 1.832, 6.512], [2.905, 1.658, 10.093], [2.835, 8.808, 11.602], [9.324, 9.931, 8.665], [8.218, 5.152, 10.767], [3.969, 6.852, 9.169], [2.619, 8.9, 7.781], [6.53, 4.688, 8.487], [7.753, 9.444, 12.014], [5.961, 2.783, 11.997], [3.077, 2.262, 8.613], [6.088, 8.315, 7.432], [6.265, 6.781, 6.942], [9.551, 6.058, 10.337], [1.083, 2.135, 12.076], [3.602, 1.123, 5.955], [2.87, 4.016, 14.403], [8.343, 5.433, 6.642], [1.749, 6.509, 8.143], [4.493, 10.101, 18.796], [8.798, 6.798, 16.336], [5.746, 3.326, 8.864], [9.425, 0.896, 9.315], [5.084, 7.542, 10.131], [5.972, 8.356, 9.065], [3.092, 10.142, 5.453], [4.138, 3.494, 8.713], [3.683, 4.94, 19.222], [0.23, 7.998, 21.524], [0.279, 9.749, 23.479], [0.4, 10.07, 15.142], [1.645, 9.747, 22.004], [2.339, 9.826, 17.031], [6.702, 6.216, 19.846], [6.894, 2.74, 22.022], [5.971, 8.088, 19.308], [5.483, 0.995, 21.534], [5.797, 0.996, 19.315], [7.833, 2.453, 15.56], [9.486, 4.491, 23.114], [8.248, 10.139, 16.252], [8.338, 9.745, 23.544], [2.757, 3.316, 18.543], [2.509, 1.537, 14.387], [8.005, 4.49, 21.736], [10.311, 4.819, 15.658], [6.894, 6.241, 22.022], [3.081, 9.745, 23.538], [8.34, 6.245, 23.544], [1.645, 2.746, 22.001], [6.382, 7.994, 17.383], [0.197, 6.281, 17.306], [4.19, 7.465, 18.923], [5.302, 5.138, 17.075], [6.897, 9.742, 22.018], [9.395, 2.286, 18.804], [6.779, 1.395, 17.562], [5.524, 2.741, 23.494], [5.478, 4.49, 21.536], [1.644, 6.247, 22.004], [2.76, 7.998, 21.72], [1.709, 7.137, 18.366], [8.008, 7.992, 21.73], [9.484, 7.993, 23.114], [8.736, 3.971, 19.483], [1.585, 9.879, 19.906], [5.48, 7.986, 21.535], [8.338, 2.74, 23.547], [9.486, 0.994, 23.113], [5.525, 6.239, 23.495], [9.154, 8.575, 15.296], [0.228, 4.496, 21.522], [6.198, 3.264, 16.506], [7.379, 4.708, 15.284], [7.21, 8.234, 14.908], [0.281, 2.746, 23.48], [5.614, 4.554, 19.284], [9.813, 5.43, 18.79], [4.227, 4.494, 23.116], [5.523, 9.743, 23.485], [6.777, 6.588, 15.94], [2.874, 7.273, 15.883], [2.762, 0.995, 21.718], [7.4, 4.169, 18.025], [4.227, 7.994, 23.116], [4.777, 2.346, 15.333], [6.89, 9.84, 19.861], [1.464, 3.414, 15.681], [2.758, 4.499, 21.72], [0.28, 6.245, 23.48], [8.855, 1.349, 16.969], [0.233, 1.0, 21.522], [4.228, 0.993, 23.114], [1.838, 4.714, 17.229], [1.598, 2.584, 19.864], [8.011, 0.993, 21.727], [2.738, 8.853, 18.766], [3.082, 2.746, 23.531], [3.081, 6.248, 23.535], [8.965, 3.829, 14.972], [4.475, 2.599, 12.67], [2.372, 2.165, 16.945], [9.268, 3.798, 13.383], [9.644, 8.179, 13.462], [4.734, 2.693, 18.461], [0.023, 0.333, 17.681], [3.396, 0.655, 15.967], [0.416, 1.0, 19.534], [3.806, 7.979, 14.694], [4.48, 9.522, 15.323], [10.382, 3.607, 11.731], [0.09, 8.334, 16.845], [10.201, 2.358, 15.579], [6.357, 9.566, 16.064], [6.817, 2.881, 19.999], [3.403, 6.149, 17.574], [5.075, 6.894, 14.629], [0.656, 0.826, 13.65]]}, "structure_after_r2SCAN": {"cell_angstrom": [10.5, 10.5, 29.0], "elements": "O Si Si O O Si Si O O Si O O O O O O Si Si O O O O O Si O O O O O Si O O Si Si Si O O O O O Si O Si O O Si O Si O O O O O O Si Si Si O Si O Si O O O O O Si Si Si O O O O O O O Hf O O Hf Hf O Hf O Hf O O Hf O O O Hf O O Hf O Hf O O Hf O O O O Hf O O O Hf Hf O O O Hf O Hf O Hf O O O Hf O Hf O Hf O O O Hf O O Hf O O Hf O Hf O O O Hf O O V O O O O O O Mg Mg V O Mg O O Mg O Mg O Mg", "tags": "0111011010010010000011001111000001011000110100110100011000110100110110001221211212112121121222211112112222122112222121112112211212111221221121221111111111111111111", "positions_angstrom": [[3.617, 1.126, 7.586], [1.618, 1.19, 10.904], [8.153, 0.649, 12.122], [8.52, 1.173, 10.604], [2.63, 7.328, 5.76], [7.034, 5.714, 11.749], [3.722, 2.924, 14.04], [6.095, 4.151, 5.997], [7.579, 6.887, 12.738], [1.507, 3.139, 6.382], [9.418, 0.23, 6.213], [2.028, 8.187, 10.314], [2.141, 4.634, 6.143], [0.182, 6.115, 6.205], [6.017, 2.878, 10.386], [10.441, 2.784, 6.05], [6.279, 2.517, 6.187], [1.749, 6.162, 6.536], [7.219, 9.412, 7.065], [8.988, 1.961, 8.136], [2.102, 10.355, 11.736], [9.33, 0.836, 13.16], [2.459, 2.173, 5.486], [8.832, 9.543, 7.166], [6.517, 4.357, 12.489], [4.384, 8.704, 11.086], [9.319, 7.666, 10.966], [2.886, 8.368, 13.134], [9.32, 8.074, 6.77], [2.61, 7.685, 8.855], [4.846, 8.746, 6.526], [6.202, 2.205, 7.786], [6.778, 5.261, 6.987], [8.573, 8.148, 12.312], [9.443, 6.507, 7.141], [0.476, 0.972, 9.791], [6.862, 1.61, 12.516], [1.699, 2.822, 7.977], [9.465, 6.393, 8.773], [7.808, 2.2, 5.735], [0.794, 10.201, 16.697], [5.806, 6.398, 10.943], [3.26, 8.761, 6.303], [0.342, 5.372, 10.847], [5.09, 1.649, 5.47], [9.194, 1.832, 6.512], [2.917, 1.682, 10.096], [2.828, 8.882, 11.572], [9.324, 9.931, 8.665], [8.264, 5.259, 10.801], [3.969, 6.852, 9.169], [2.619, 8.9, 7.781], [6.53, 4.688, 8.487], [7.766, 9.547, 12.035], [5.999, 2.88, 11.996], [3.077, 2.262, 8.613], [6.088, 8.315, 7.432], [6.265, 6.781, 6.942], [9.579, 6.18, 10.349], [1.061, 2.232, 12.001], [3.602, 1.123, 5.955], [2.875, 4.299, 14.285], [8.343, 5.433, 6.642], [1.749, 6.509, 8.143], [4.54, 10.57, 18.77], [8.863, 7.21, 16.301], [5.746, 3.326, 8.864], [9.432, 0.9, 9.31], [5.075, 7.565, 10.13], [5.972, 8.356, 9.065], [3.092, 10.142, 5.453], [4.138, 3.494, 8.713], [3.73, 5.402, 19.177], [0.267, 8.524, 21.486], [0.316, 10.276, 23.441], [0.451, 10.417, 15.151], [1.682, 10.274, 21.966], [2.367, 10.212, 17.049], [6.749, 6.723, 19.805], [6.93, 3.267, 21.985], [6.041, 8.594, 19.251], [5.519, 1.522, 21.496], [5.828, 1.482, 19.292], [7.865, 2.856, 15.536], [9.522, 5.018, 23.077], [8.268, 10.547, 16.204], [8.374, 10.271, 23.507], [2.805, 3.786, 18.482], [2.543, 1.818, 14.371], [8.042, 5.017, 21.698], [10.346, 5.22, 15.61], [6.93, 6.768, 21.984], [3.117, 10.272, 23.501], [8.376, 6.771, 23.506], [1.681, 3.273, 21.964], [6.457, 8.433, 17.34], [0.268, 6.708, 17.265], [4.273, 7.926, 18.885], [5.356, 5.592, 17.029], [6.934, 10.269, 21.98], [9.438, 2.762, 18.746], [6.843, 1.869, 17.565], [5.56, 3.267, 23.457], [5.515, 5.017, 21.498], [1.68, 6.774, 21.966], [2.796, 8.524, 21.682], [1.76, 7.576, 18.381], [8.045, 8.519, 21.693], [9.52, 8.52, 23.076], [8.767, 4.432, 19.428], [1.642, 10.391, 19.882], [5.516, 8.513, 21.498], [8.375, 3.267, 23.51], [9.522, 1.521, 23.075], [5.561, 6.766, 23.457], [9.218, 8.978, 15.239], [0.265, 5.022, 21.485], [6.23, 3.681, 16.48], [7.448, 5.107, 15.229], [7.277, 8.604, 14.84], [0.318, 3.273, 23.442], [5.662, 5.061, 19.24], [9.875, 5.86, 18.728], [4.263, 5.021, 23.079], [5.56, 10.27, 23.448], [6.862, 6.984, 15.925], [2.872, 7.655, 15.879], [2.799, 1.522, 21.68], [7.438, 4.649, 17.974], [4.264, 8.52, 23.079], [4.808, 2.728, 15.31], [6.945, 10.356, 19.827], [1.5, 3.822, 15.637], [2.795, 5.026, 21.683], [0.316, 6.771, 23.443], [8.88, 1.746, 16.932], [0.27, 1.527, 21.485], [4.265, 1.52, 23.077], [1.896, 5.154, 17.158], [1.652, 3.091, 19.822], [8.047, 1.52, 21.69], [2.786, 9.288, 18.796], [3.118, 3.272, 23.493], [3.118, 6.774, 23.498], [9.015, 4.21, 14.936], [4.499, 2.751, 12.644], [2.406, 2.593, 16.911], [9.342, 4.087, 13.35], [9.688, 8.322, 13.462], [4.79, 3.172, 18.404], [0.052, 0.757, 17.666], [3.427, 1.019, 15.982], [0.469, 1.497, 19.49], [3.829, 8.312, 14.682], [4.484, 9.875, 15.279], [10.458, 3.789, 11.725], [0.097, 8.747, 16.876], [10.242, 2.752, 15.561], [6.393, 9.938, 15.949], [6.853, 3.388, 19.962], [3.458, 6.61, 17.559], [5.12, 7.265, 14.653], [0.686, 1.091, 13.63]]}, "run_times": ["melt and quench of 2 cells with the learned potential PET-MAD, 64 runs (163 atoms): 3,228 to 6,364 s each on 4 vCPUs (AMD EPYC, Intel Xeon).", "r²SCAN relaxation, 128 runs (163 atoms): 107 to 753 s each on 16 vCPUs (AMD EPYC, Intel Xeon).", "HSE06 single point, 4 runs (163 atoms): 547 to 902 s each on 16 vCPUs (AMD EPYC, Intel Xeon)."]}